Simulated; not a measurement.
{"formula": "In4(P2S6)3", "space_group": "P2_1/c", "property": "the band gap in LAK, TASK, mTASK or HLE17, semilocal stand-ins for a hybrid", "method": {"name": "a meta-GGA made for gaps, starting from the crystal as relaxed in r²SCAN+rVV10", "program": "VASP 6.6.1", "settings": {"functional": "LAK"}, "run_in": "LAK", "in_general": "Each meta-GGA is self-consistent on the ground state's structure and magnetic order, without spin–orbit coupling. Against measured gaps, our mean signed errors for s–p semiconductors and for insulators over 4.5 eV were: TASK +0.1 and −0.5 eV, mTASK +0.4 and +0.5, LAK −0.2 and −2.4, HLE17 −0.3 and −1.7, and r²SCAN −0.6 and −2.5. All were low for oxides with empty d shells, and TASK averaged −0.7 in oxides and fluorides. VASP gives the levels, and our own scripts find the band edges. Any check in GPAW calls Libxc through a wrapper of our own for LAK and HLE17, and makes some of its PAW files afresh."}, "structure": {"cell": {"a": 6.854, "b": 10.537, "c": 18.248, "beta": 107.34}, "sites": [["In", "4e", 0.0004, 0.1497, 0.3242], ["In", "4e", 0.002, 0.179, 0.0107], ["P", "4e", 0.1691, 0.0085, 0.8533], ["P", "4e", 0.1711, 0.5129, 0.6861], ["P", "4e", 0.1704, 0.0035, 0.516], ["S", "4e", 0.2463, 0.5057, 0.584], ["S", "4e", 0.2469, 0.5107, 0.9184], ["S", "4e", 0.2465, 0.1739, 0.9158], ["S", "4e", 0.2538, 0.0183, 0.7571], ["S", "4e", 0.2517, 0.6579, 0.0818], ["S", "4e", 0.2587, 0.6523, 0.4136], ["S", "4e", 0.2581, 0.6734, 0.7459], ["S", "4e", 0.2601, 0.1487, 0.2448], ["S", "4e", 0.2606, 0.1554, 0.5851]], "relaxed_in": "r²SCAN+rVV10", "starting_structure": "a measured one from the Crystallography Open Database"}, "values": {"band_gap_in_LAK_in_eV": 2.32, "excess_of_the_least_direct_gap_over_the_band_gap_in_LAK_in_eV": 0.07}, "notes_on_the_results": {"notes": ["Band gap in LAK, by VASP, on the structure that r²SCAN+rVV10 gave: 2.32 eV, indirect, from the zone-boundary point k = (0.5, 0, 0) to Γ. The least direct gap is 2.39 eV, at Γ. Here k is in the reciprocal axes of the conventional cell.", "Band gap in r²SCAN+rVV10 itself, by our DFT code in the ground state: 1.93 eV, indirect, from the zone-boundary point k = (0.5, 0, 0) to Γ."]}, "run_times": {"this_calculation": ["VASP, LAK ground state and band-edge search (56 atoms, 12 k-points): 2.5 h on 16 vCPUs (Intel Xeon)."]}}